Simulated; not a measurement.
{"title": "AsH₂* + H* → AsH* + H₂(g), at two neighbouring rebonded atoms at a step's foot (Si–AsH₂ and Si–H) on otherwise H-covered Si(001)-2×1 with rebonded SB steps", "sort": "elimination from an adsorbed fragment", "process": "epitaxy on Si from the vapour, or its doping, pretreatment or contamination", "equation": "AsH₂* + H* → AsH* + H₂(g)", "surface": "H-covered Si(001)-2×1 with rebonded SB steps: a strip of the top layer, three dimers long, that repeats every eight surface spacings. The steps cross its dimer rows, and the lower terrace's first atoms are bonded to their edges. Each dangling bond bears H, except at the reacting site. The site is two neighbouring rebonded atoms at a step's foot (Si and Si), of which the first bears AsH₂ and the second H. In the equation, * marks a group on the surface.", "series": [{"series": "elimination from an adsorbed fragment, as the face changes (reaction: AsH₂* + H* → AsH* + H₂(g); crystal: Si; cover of the other sites: H)", "what_changes": "the face", "here": "(001)-2×1 with rebonded SB steps, at two neighbouring rebonded atoms at a step's foot (Si–AsH₂ and Si–H)"}, {"series": "elimination from an adsorbed fragment, as the reaction changes (crystal: Si; face: (001)-2×1 with rebonded SB steps; cover of the other sites: H; site: two neighbouring rebonded atoms at a step's foot)", "what_changes": "the reaction", "here": "AsH₂* + H* → AsH* + H₂(g), at two neighbouring rebonded atoms at a step's foot (Si–AsH₂ and Si–H)"}], "method": {"slab": "The slab has 7 atomic layers, and was built at the bulk's r²SCAN+rVV10 lattice constants. Its lowest two layers are held, as is the underside's ending of H. The top's reconstruction and cover were chosen, and weren't tested against others. For this record DFT relaxed all but the 128 held atoms of the slab's 298 (Si₂₀₄AsH₉₃), in a periodic cell of 15.37 by 30.75 Å at 90° (4.73 nm²) that is 25 Å high.", "dft": "Plane-wave PAW DFT in our DFT code, with a cutoff of 510 eV (around which the plane waves fade out), the single k-point (0.25, 0.25), Gaussian smearing of 0.02 eV and a dipole correction. Each gas is one molecule in a box, at the same cutoff. Structures were converged on r²SCAN+rVV10's own forces, to 0.03 eV/Å unless a doubt says otherwise, by our optimiser, in which a learned potential only chooses the next point. Each energy is then a single point with a search for lower electronic states, magnetic ones included. The values in HSE06-D3(BJ), rev-vdW-DF2 and RPBE are such single points on r²SCAN+rVV10's structures, and not those methods' own minima or saddles. RPBE has no dispersion term, so can put a state that dispersion binds, as it does a large adsorbed molecule, far too high.", "search": "Paths were searched with the potential PET-MAD (PET-MAD-S 1.6, learned from r²SCAN without spin), with D3(BJ) added. From 4 choices of reacting atoms it relaxed 96 poses with the bonds half made, tried to climb from 9 of them to saddles, and drove the bonds from 10 other starts, and found 11 paths, repeats included. The choices were of these sorts: the group's H leaves with the other site's H; the group's H leaves with the other site's H, and its As atom bonds to that site. 2 of the lowest paths were then tried in DFT. The record gives one that runs downhill from the gas if there is one, and otherwise the lowest, preferring those without side reactions. Each saddle has a negative curvature in DFT, and was followed down on both sides. A lower path, or another reaction altogether, may exist.", "zero_point_terms": "They are harmonic, from the vibrations of 9 atoms at and around the reacting bonds, with all the others held. Each is for r²SCAN+rVV10's own states, and needn't suit a method whose value is between others."}, "known_errors": ["This sort of step hasn't been checked against measurements. Where 17 of our saddles' energies from the gas were set against experiments, mostly for small molecules on silicon and metals, r²SCAN+rVV10 was off by 0.38 eV on average (70% of their mean size), and too low in 16. On the same structures the error was 0.30 eV (55%) in rev-vdW-DF2, 0.28 eV (51%) in RPBE.", "In 94 random steps of this kind, a second search with two to four times the tries found a path more than 0.1 eV lower, or one with no barrier, in 6, where barriers averaged 1.0 eV. Six slower ones hadn't ended, and neither search can find a mechanism that wasn't among its routes.", "On our structures, mostly of non-metals, VASP's single points repeated 133 of r²SCAN+rVV10's barriers to 0.008 eV on average (1% of their mean size), and 159 reaction energies to 0.012 eV (1%). A finer k-mesh moved such values by under 0.01 eV on average (under 1%), and by 0.17 eV at most.", "Energies are electronic ones, extrapolated to no smearing, with no zero-point, thermal or entropy terms and no spin–orbit coupling. They hold for this slab and coverage, and the slab's size wasn't varied for this case."], "doubts": ["Some of these results are doubtful; see the notes after them."], "reacting_bonds": {"site_and_mechanism": "the group's H leaves with the other site's H", "bonds_to_form": ["H297–H295"], "bonds_to_break": ["As296–H297", "Si24–H295"]}, "outcome": "One saddle was found on the path.", "values": [{"quantity": "barrier", "definition": "The energy of the saddle less that of the surface before the step.", "eV": {"r²SCAN+rVV10": 2.09, "HSE06-D3(BJ)": 2.13, "rev-vdW-DF2": 1.98, "RPBE": 1.97}, "agreement": "The slab's 3 methods with dispersion span 0.15 eV, or 7% of r²SCAN+rVV10's value.", "zero_point_term_to_add_eV": {"r²SCAN+rVV10": -0.11}}, {"quantity": "reverse barrier", "definition": "The energy of the saddle less that of the path's end.", "eV": {"r²SCAN+rVV10": 0.09, "HSE06-D3(BJ)": 0.1, "rev-vdW-DF2": 0.02, "RPBE": 0.04}, "agreement": "The slab's 3 methods with dispersion span 0.08 eV.", "zero_point_term_to_add_eV": {"r²SCAN+rVV10": 0.03}}, {"quantity": "reaction energy", "definition": "The energy of the products apart less that of the surface before the step. It's negative where the step releases energy. The surface after was relaxed from this path's end, and may not be in its lowest form.", "eV": {"r²SCAN+rVV10": 2.03, "HSE06-D3(BJ)": 2.1, "rev-vdW-DF2": 2.0, "RPBE": 1.82}, "agreement": "The slab's 3 methods with dispersion agree on the sign, and span 0.10 eV, or 5% of r²SCAN+rVV10's value. RPBE, without dispersion, has the same sign as r²SCAN+rVV10.", "zero_point_term_to_add_eV": {"r²SCAN+rVV10": -0.18}}, {"quantity": "reaction energy to the lowest product found", "definition": "The same equation's energy, to the lowest product of a separate search over sites and conformers, which a learned potential proposed and DFT relaxed. No path to that product was calculated. This case's series take this value. Its route or site, before it relaxed: the group's H leaves with the other site's H. In it Si24 is bonded to Si55, As296, Si56 and Si28; As296 is bonded to H298, Si24 and Si23. Its total moment in r²SCAN+rVV10 is 0.0 μB, unlike that of the surface after the step.", "eV": {"r²SCAN+rVV10": 1.2, "HSE06-D3(BJ)": 1.23, "rev-vdW-DF2": 1.02, "RPBE": 0.94}, "agreement": "The slab's 3 methods with dispersion agree on the sign, and span 0.21 eV, or 17% of r²SCAN+rVV10's value. RPBE, without dispersion, has the same sign as r²SCAN+rVV10."}, {"quantity": "reaction energy before anything leaves", "definition": "The energy of the path's end less that of the surface before the step.", "eV": {"r²SCAN+rVV10": 2.0, "HSE06-D3(BJ)": 2.03, "rev-vdW-DF2": 1.96, "RPBE": 1.93}, "agreement": "The slab's 3 methods with dispersion agree on the sign, and span 0.07 eV, or 3% of r²SCAN+rVV10's value. RPBE, without dispersion, has the same sign as r²SCAN+rVV10.", "zero_point_term_to_add_eV": {"r²SCAN+rVV10": -0.14}}, {"quantity": "desorption energy of what leaves", "definition": "The energy of the products apart less that of the path's end. It includes the surface's relaxation afterwards, and no barrier to it was searched for.", "eV": {"r²SCAN+rVV10": 0.04, "HSE06-D3(BJ)": 0.07, "rev-vdW-DF2": 0.04, "RPBE": -0.11}, "agreement": "The slab's 3 methods with dispersion agree on the sign, and span 0.03 eV. RPBE, without dispersion, has the opposite sign to r²SCAN+rVV10.", "zero_point_term_to_add_eV": {"r²SCAN+rVV10": -0.04}}], "rate_constants": {"about": "log₁₀ of rates in s⁻¹ over one saddle at one site, by harmonic transition-state theory. Each takes its method's energies, and r²SCAN+rVV10's quantum vibrations of the atoms that the zero-point terms cover, with those under 50 cm⁻¹ raised to that. The spread is that of the methods with dispersion. It isn't the whole error, since tunnelling, other paths, anharmonic motion and the other atoms' entropy are left out. None is given where a barrier is too low for the theory, or from a molecule that the method binds by under 3kT. They haven't been checked against measurements, and aren't rates of growth or etching.", "tables": [{"of": "From the surface before the step over the saddle.", "rates": [{"celsius": 400, "log10_per_second": {"r²SCAN+rVV10": -1.1, "HSE06-D3(BJ)": -1.4, "rev-vdW-DF2": -0.2, "RPBE": -0.2}, "spread_in_decades": 1.2}, {"celsius": 600, "log10_per_second": {"r²SCAN+rVV10": 2.5, "HSE06-D3(BJ)": 2.3, "rev-vdW-DF2": 3.1, "RPBE": 3.2}, "spread_in_decades": 0.8}, {"celsius": 800, "log10_per_second": {"r²SCAN+rVV10": 4.8, "HSE06-D3(BJ)": 4.6, "rev-vdW-DF2": 5.3, "RPBE": 5.3}, "spread_in_decades": 0.7}, {"celsius": 1000, "log10_per_second": {"r²SCAN+rVV10": 6.3, "HSE06-D3(BJ)": 6.2, "rev-vdW-DF2": 6.8, "RPBE": 6.8}, "spread_in_decades": 0.6}]}]}, "states": {"about": "All of these are r²SCAN+rVV10's, unless a key names another method. An atom's number is its place in the cell, and a bonded neighbour is any atom within about 1.3 times the sum of the covalent radii, which at a saddle can be a mere contact. Energies count from the surface before the step, with any arriving gas far away. An imaginary wavenumber is from DFT's curvature along a direction that the optimiser's model gave, so its size is a lower limit. Stiff vibrations are the harmonic ones above 1300 cm⁻¹, of the atoms around the reacting bonds alone. Bader's charges are left out where their basins were doubtful, and on a slab with covalent bonds between like atoms, where their signs can mislead. Löwdin's are on another scale, and are too positive by the electrons that their orbitals miss, as their mean shows. Atoms' moments are Hirshfeld's. A slab's gap and edges are those of the whole thin slab at its k-points, surface states and underside included, so they aren't the material's own. Those points omit Γ, so they can overstate even the slab's gap, and serve only to compare states. Where a molecule has no bound empty level, its LUMO is a state of its box. The dipole is the whole cell's, and is positive where its positive end is on top.", "in_order": [{"state": "the surface before the step", "is": "a minimum", "energy_eV": 0.0, "lengths_Å": {"H297–H295": 2.93, "As296–H297": 1.52, "Si24–H295": 1.49}, "stiff_vibrations_per_cm": [2152, 2161, 2174], "bonded_neighbours_Å": {"Si24": "H295 1.49, Si55 2.39, Si56 2.40, Si28 2.51", "H295": "Si24 1.49", "As296": "H298 1.52, H297 1.52, Si23 2.38", "H297": "As296 1.52"}, "loewdin_charges_e": {"Si24": 0.16, "H295": -0.05, "As296": 0.02, "H297": 0.02, "mean of all atoms": 0.04}, "gap_eV": {"r²SCAN+rVV10": 1.42, "HSE06-D3(BJ)": 1.85}, "band_edges_from_the_vacuum_eV": {"r²SCAN+rVV10": {"highest_filled": -5.28, "lowest_empty": -3.87}, "HSE06-D3(BJ)": {"highest_filled": -5.52, "lowest_empty": -3.67}}, "dipole_e_Å": 0.48}, {"state": "the path's start", "is": "a minimum", "energy_eV": 0.0, "lengths_Å": {"H297–H295": 2.94, "As296–H297": 1.52, "Si24–H295": 1.49}}, {"state": "the saddle", "is": "a saddle", "energy_eV": 2.09, "lengths_Å": {"H297–H295": 0.77, "As296–H297": 2.54, "Si24–H295": 2.5}, "angles_deg": {"As296–H297–H295": 138, "Si24–H295–H297": 141}, "imaginary_wavenumber_per_cm": 243, "stiff_vibrations_per_cm": [2150, 3850], "bonded_neighbours_Å": {"Si24": "Si55 2.36, Si56 2.38, Si28 2.50", "H295": "H297 0.77", "As296": "H298 1.52, Si23 2.35", "H297": "H295 0.77"}, "loewdin_charges_e": {"Si24": 0.05, "H295": 0.01, "As296": -0.03, "H297": 0.02, "mean of all atoms": 0.04}, "moments_muB": {"cell": 0.0, "As296": -0.67, "Si24": 0.49}, "gap_eV": {"r²SCAN+rVV10": 1.08, "HSE06-D3(BJ)": 1.44}, "dipole_e_Å": 0.4}, {"state": "the path's end", "is": "a minimum", "energy_eV": 2.0, "lengths_Å": {"H297–H295": 0.74, "As296–H297": 3.24, "Si24–H295": 3.3}, "stiff_vibrations_per_cm": [2130, 4362], "bonded_neighbours_Å": {"Si24": "Si55 2.38, Si56 2.39, Si28 2.50", "H295": "H297 0.74", "As296": "H298 1.53, Si23 2.34", "H297": "H295 0.74"}, "loewdin_charges_e": {"Si24": 0.03, "H295": 0.02, "As296": -0.01, "H297": 0.03, "mean of all atoms": 0.04}, "moments_muB": {"cell": 0.0, "As296": -0.77, "Si24": 0.59}, "gap_eV": {"r²SCAN+rVV10": 1.11, "HSE06-D3(BJ)": 1.53}, "dipole_e_Å": 0.41}, {"state": "the surface after the step", "is": "a minimum", "stiff_vibrations_per_cm": [2125], "bonded_neighbours_Å": {"Si24": "Si55 2.38, Si56 2.39, Si28 2.50", "As296": "H298 1.53, Si23 2.35"}, "loewdin_charges_e": {"Si24": 0.03, "As296": -0.01, "mean of all atoms": 0.04}, "moments_muB": {"cell": 2.0, "As296": 0.8, "Si24": 0.6}, "gap_eV": {"r²SCAN+rVV10": 1.05, "HSE06-D3(BJ)": 1.47}, "band_edges_from_the_vacuum_eV": {"r²SCAN+rVV10": {"highest_filled": -5.12, "lowest_empty": -4.07}, "HSE06-D3(BJ)": {"highest_filled": -5.3, "lowest_empty": -3.83}}, "dipole_e_Å": 0.41}, {"state": "the leaving gas", "is": "a molecule of H₂", "lengths_Å": {"H297–H295": 0.74}, "stiff_vibrations_per_cm": [4430], "bonded_neighbours_Å": {"H295": "H297 0.74", "H297": "H295 0.74"}, "loewdin_charges_e": {"H295": 0.04, "H297": 0.04, "mean of all atoms": 0.04}, "homo_lumo_gap_eV": {"r²SCAN+rVV10": 10.91, "HSE06-D3(BJ)": 11.49}}]}, "structures": {"about": "Positions in Å of the reacting groups and the atoms that hold them, with the vacuum along +z. The slab is periodic in its plane, so two bonded atoms may be printed a cell apart. The minima and saddles are r²SCAN+rVV10's.", "the path's start": "Si23 7.71 10.63 13.75; Si24 11.50 10.63 13.73; Si28 11.47 13.13 13.57; Si55 9.60 9.85 12.52; Si56 13.45 9.88 12.56; H295 11.49 10.14 15.14; As296 7.74 9.64 15.91; H297 8.86 10.55 16.39; H298 6.68 10.58 16.45", "the saddle": "Si23 7.70 10.64 13.78; Si24 11.52 10.65 13.66; Si28 11.47 13.15 13.56; Si55 9.61 9.84 12.53; Si56 13.47 9.86 12.55; H295 10.64 9.36 15.62; As296 7.54 9.78 15.96; H297 9.99 9.11 15.92; H298 8.35 10.93 16.54", "the path's end": "Si23 7.70 10.63 13.75; Si24 11.51 10.66 13.71; Si28 11.47 13.15 13.56; Si55 9.61 9.84 12.53; Si56 13.45 9.87 12.56; H295 10.31 7.98 15.21; As296 7.58 10.00 16.01; H297 9.71 7.61 15.47; H298 9.03 10.45 16.22"}, "notes_on_the_results": {"doubts": ["On this path the group's As atom doesn't bond to the site that has lost its H. So the path's reaction energy, and any reverse barrier, are those of a form that lies well above the lowest product.", "The total spin changes between the path's end and the products apart. The crossing between the spin states wasn't calculated, and may lie higher or slow the step.", "The program warned of the electronic state or energy of the surface after the step (misaligned moment, uncompensated moments)."]}, "run_times": ["relaxations with the learned potential PET-MAD and D3(BJ) (298 atoms): 51 s on 8 vCPUs (AMD EPYC).", "search for the step's paths with the learned potential PET-MAD and D3(BJ) (298 atoms): 6,539 s on 16 vCPUs (AMD EPYC).", "r²SCAN+rVV10 relaxation in our DFT code, with the learned potential PET-MAD choosing the steps, 4 runs (296 to 298 atoms): 240 to 1,146 s each on 16 vCPUs (AMD EPYC, Intel Xeon).", "a run of our DFT code that needed more memory, 13 runs (296 to 298 atoms): 167 to 739 s each on 16 vCPUs (AMD EPYC, Intel Xeon).", "r²SCAN+rVV10 single point in our DFT code, with a search for lower electronic states, 9 runs (296 to 298 atoms): 273 to 1,783 s each on 32 vCPUs (AMD EPYC, AMD EPYC 9755, Intel Xeon).", "r²SCAN+rVV10 search for saddles and their ends in our DFT code, with the learned potential PET-MAD choosing the steps (298 atoms): 11,312 s on 16 vCPUs (AMD EPYC).", "r²SCAN+rVV10 relaxation of a molecule in our DFT code, with the learned potential PET-MAD choosing the steps (2 atoms): 13 s on 8 vCPUs (AMD EPYC).", "r²SCAN+rVV10 single point of a molecule in our DFT code, with a search for lower electronic states (2 atoms): 34 s on 8 vCPUs (Intel Xeon).", "rev-vdW-DF2 single point of a molecule in our DFT code, with a search for lower electronic states (2 atoms): 24 s on 8 vCPUs (Intel Xeon).", "RPBE single point of a molecule in our DFT code, with a search for lower electronic states (2 atoms): 12 s on 8 vCPUs (Intel Xeon).", "HSE06-D3(BJ) single point of a molecule in our DFT code, with a search for lower electronic states (2 atoms): 20 s on 8 vCPUs (Intel Xeon).", "rev-vdW-DF2 single point in our DFT code, with a search for lower electronic states, 2 runs (296 to 298 atoms): 174 to 398 s each on 32 vCPUs (Intel Xeon).", "RPBE single point in our DFT code, with a search for lower electronic states, 2 runs (296 to 298 atoms): 217 to 222 s each on 16 vCPUs (AMD EPYC).", "HSE06-D3(BJ) single point in our DFT code, with a search for lower electronic states (298 atoms): 2,672 s on 32 vCPUs (AMD EPYC 9755).", "rev-vdW-DF2 single points on 3 structures in our DFT code, with a search for lower electronic states (298 atoms): 1,065 s on 32 vCPUs (Intel Xeon).", "RPBE single points on 3 structures in our DFT code, with a search for lower electronic states (298 atoms): 2,564 s on 16 vCPUs (AMD EPYC).", "HSE06-D3(BJ) single points on 3 structures in our DFT code, with a search for lower electronic states (298 atoms): 7,290 s on 32 vCPUs (Intel Xeon).", "r²SCAN+rVV10 force constants by finite differences in our DFT code, 4 runs (296 to 298 atoms): 2,150 to 16,698 s each on 16 vCPUs (AMD EPYC, Intel Xeon).", "r²SCAN+rVV10 force constants by finite differences in our DFT code (2 atoms): 37 s on 8 vCPUs (Intel Xeon).", "search for the lowest product with the learned potential PET-MAD and D3(BJ) (298 atoms): 495 s on 16 vCPUs (Intel Xeon).", "HSE06-D3(BJ) single point in our DFT code, with a search for lower electronic states (296 atoms): 48 s on one H100.", "ωB97M-V single point in our DFT code, with a search for lower electronic states (296 atoms): 240 s on one H100."]}